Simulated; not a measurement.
{"property": "how strain changes a point defect's energies", "host": "rock-salt TiC", "formula": "TiC", "defect": "Zr on a site of Ti", "symbol": "Zr_Ti", "method": "Plane-wave PAW DFT, in a supercell of 128 sites with 6×6×6 k-points, Methfessel–Paxton smearing of 0.2 eV and the defect's own symmetry, at 0 K and without vibrations, dispersion or spin–orbit coupling. It started on that site and was rattled and relaxed, and no other site was searched. PBEsol relaxed the atoms to 0.005 eV/Å without strain, and to 0.01 at each strain of the series. r²SCAN and RPBE each moved the atoms again, without strain. Each method has its own lattice and elastic constants, and its cutoff's middle is 390 eV in PBEsol, 450 eV in r²SCAN and 390 eV in RPBE. Each relaxed cell was searched for lower electronic states of that symmetry. A strained one starts from the unstrained structure and magnetic order, so another form may come lower under strain. Dipoles come from the stress less the perfect supercell's, averaged over the defect's own symmetry.", "known_error": "On about 4×4×4 k-points the main method (PBEsol, or RPBE in Fe, Co and Ni) missed 63 measured volumes of solutes and vacancies in elemental metals by just over 25% of their mean size on average, with every clear sign right, which narrowly fails a mark that was set beforehand. It was worst in iron and for both vacancies that were checked, whose contractions came out about twice the measured ones. No compound was checked. The series' departures from straight lines depend on the k-mesh, and are unsure.", "definitions": "Strain and stress are positive in tension. The conventional cell's a lies along x and its b in the plane of x and y, and tensors are listed as xx, yy, zz, yz, xz and xy. The elastic dipole is minus the formation energy's slope in the strain, with the atoms' chemical potentials fixed. The relaxation volume is that energy's slope in the pressure, where 1 Å³ is 6.24 meV/GPa. It's the crystal's change of volume at a fixed number of sites. An atom's listed neighbours are only its nearest, and may leave out bonds that are over about a tenth longer. Under biaxial strain the crystal is a film on the named plane with a free face, and under uniaxial stress a bar along the named direction with free sides, both by linear elasticity.", "notes": [], "host_crystal": {"space_group": "Fm-3m", "a_b_c_Å": {"PBEsol": [4.293, 4.293, 4.293], "r²SCAN": [4.327, 4.327, 4.327], "RPBE": [4.359, 4.359, 4.359]}, "volume_per_atom_Å3": {"PBEsol": 9.89, "r²SCAN": 10.13, "RPBE": 10.36}, "bulk_modulus_GPa": {"PBEsol": 268, "r²SCAN": 263, "RPBE": 238}, "elastic_constants_in_PBEsol_GPa": {"C11": 556, "C12": 124, "C44": 173}}, "structure_in_PBEsol": {"point_group_within_0.04_Å": "m-3m", "in_words": "One Zr has 6 C at 2.21 Å, and lies on a site of Ti, which in the perfect crystal has 6 neighbours at a mean 2.15 Å.", "nearest_atoms_Å": ["Zr 0.00 0.00 0.00", "C 2.21 0.00 0.00", "C 0.00 0.00 -2.21", "C 0.00 0.00 2.21", "C 0.00 -2.21 0.00", "C 0.00 2.21 0.00", "C -2.21 0.00 0.00"]}, "Bader_charges_and_volumes_in_PBEsol": "Zr +1.81 e and 10.5 Å³; the perfect host's C -1.66 e and 11.8 Å³; the perfect host's Ti +1.66 e and 8.0 Å³", "elastic_dipole_eV": {"PBEsol": [10.3, 10.3, 10.3, 0.0, 0.0, 0.0], "r²SCAN": [10.5, 10.5, 10.5, 0.0, 0.0, 0.0], "RPBE": [9.4, 9.4, 9.4, 0.0, 0.0, 0.0]}, "relaxation_volume_Å3": {"PBEsol": 6.1, "r²SCAN": 6.4, "RPBE": 6.3}, "slopes_of_the_formation_energy": {"meV_per_%_of_biaxial_strain": {"(0 0 1)": {"PBEsol": -159, "r²SCAN": -158, "RPBE": -142}}, "meV_per_%_of_strain_under_uniaxial_stress": {"[1 0 0]": {"PBEsol": -65, "r²SCAN": -64, "RPBE": -57}}}, "agreement_of_the_methods": "Each of the defect's volumes and slopes has 3 methods. Of the 3 that aren't close to zero, they agree on every sign, and their range is a median 11% of the largest size.", "series_in_PBEsol": {"hydrostatic_pressure": {"volume_change_%": [-1.5, 0.0, 1.5], "pressure_GPa": [4.15, 0.0, -3.89], "defect": {"change_in_formation_energy_meV": [157, 0, -151], "mean_distance_from_Zr_to_its_6_nearest_C_Å": [2.204, 2.215, 2.225]}}, "biaxial_strain_on_(0 0 1)": {"strain_%": [-2.0, -1.0, 0.0, 1.0, 2.0], "stress_GPa": [-14.02, -6.61, 0.0, 5.9, 11.16], "volume_change_per_unit_strain": 1.55, "defect": {"change_in_formation_energy_meV": [351, 167, 0, -152, -289], "mean_distance_from_Zr_to_its_6_nearest_C_Å": [2.193, 2.204, 2.215, 2.226, 2.236]}}, "uniaxial_stress_along_[1 0 0]": {"strain_%": [-1.0, 0.0, 1.0], "stress_GPa": [-5.38, 0.0, 4.84], "volume_change_per_unit_strain": 0.64, "defect": {"change_in_formation_energy_meV": [69, 0, -62], "mean_distance_from_Zr_to_its_6_nearest_C_Å": [2.21, 2.215, 2.219]}}}, "run_times": ["PBEsol relaxation, in the DFT code (128 atoms): 101 s on 32 vCPUs (Intel Xeon).", "PBEsol relaxation and search for lower states of the perfect supercell, in the DFT code (128 atoms): 54 s on 32 vCPUs (AMD EPYC).", "PBEsol relaxation and search for lower states, in the DFT code (128 atoms): 248 s on 32 vCPUs (Intel Xeon).", "PBEsol relaxations and searches for lower states under strain of the perfect supercell, in the DFT code, 3 runs (128 atoms): 163 to 793 s each on 32 vCPUs (AMD EPYC).", "PBEsol relaxations and searches for lower states under strain, in the DFT code, 3 runs (128 atoms): 455 to 2,353 s each on 32 vCPUs (AMD EPYC, Intel Xeon).", "r²SCAN relaxation and search for lower states of the perfect supercell, in the DFT code (128 atoms): 128 s on 32 vCPUs (AMD EPYC).", "r²SCAN relaxation and search for lower states, in the DFT code (128 atoms): 613 s on 32 vCPUs (Intel Xeon).", "RPBE relaxation and search for lower states of the perfect supercell, in the DFT code (128 atoms): 79 s on 32 vCPUs (AMD EPYC).", "RPBE relaxation and search for lower states, in the DFT code (128 atoms): 263 s on 32 vCPUs (Intel Xeon)."]}